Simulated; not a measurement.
{"formula": "Ag2ZnIn2S5", "space_group": "Cm", "property": "point defect", "of": {"defect": "Ag vacancy", "site": ["Ag", "2a", 0.2118, 0, 0.206]}, "method": {"name": "r²SCAN supercell at one k-point, searched from several starting structures in PBEsol, corrected for its size, and set against HSE06's band edges", "program": "VASP 6.6.1, with our DFT code for the band edges and the permittivity, and pydefect 0.10.1 for the correction", "known_error": "This sort of defect wasn't checked systematically, but donors' levels deeper than 0.1 eV were 0.4 eV from measured ones on average, and anion vacancies' 0.6 eV; formation energies were 0.5 eV off for Schottky and Frenkel pairs, nearly all in halides, and a like calculation of neutral oxygen vacancies was 0.8 eV off."}, "notes": ["Charges from +1 to −1 were calculated, in a supercell of 50 atoms whose images lie 9.9 Å apart. There, at one mean-value k-point, away from Γ, VASP relaxed nine defect structures with PBEsol, and then, with r²SCAN, the best at each charge that the defect held. A relaxation stops, often at its first step in the second functional, once it is predicted to gain under 4 meV more in the first or 8 meV in the second, and that gain is counted. One that runs out of steps may have up to 50 meV left. The size correction (after Kumagai and Oba) uses a static permittivity of 9.2 to 10.2 by axis. Of two sites it is on the one that is lowest at a charge of −1, by 0.26 eV in PBEsol. Its other charges were started only there, and on another site its levels may differ.", "Only the nearest neighbours are listed, so longer bonds may be left out.", "The remaining notes are on the crystal's structure and ground state.", "r²SCAN puts Cu's and Ag's filled d levels too high, so such a compound's gap is typically 0.6 to 1.1 eV too narrow, and can close."], "structure": {"cell": {"a": 20.972, "b": 3.984, "c": 5.849, "beta": 106.12}, "sites": [["Ag", "2a", 0, 0, 0], ["Ag", "2a", 0.2118, 0, 0.206], ["Zn", "2a", 0.4117, 0, 0.4127], ["In", "2a", 0.6032, 0, 0.6118], ["In", "2a", 0.8092, 0, 0.8003], ["S", "2a", 0.1066, 0, 0.8678], ["S", "2a", 0.3167, 0, 0.067], ["S", "2a", 0.5033, 0, 0.2746], ["S", "2a", 0.7061, 0, 0.4747], ["S", "2a", 0.903, 0, 0.6209]], "relaxed_in": "r²SCAN", "starting_structure": "a calculated one, made by putting other elements into a structure from the Materials Project or the Crystallography Open Database and relaxing it with the learned potential PET-OMat"}, "values": {"host_band_gap_eV": 1.24, "stable_charges": [0, -1], "transition_levels": [{"charges": "0/-1", "above_valence_band_eV": 0.11, "below_conduction_band_eV": 1.13, "kind": "shallow acceptor"}], "formation_energy_with_fermi_level_at_valence_band_top_eV": {"+1": 1.34, "0": 0.77, "-1": 0.88}, "formation_energy_with_fermi_level_in_mid_gap_eV": 0.26, "growth_for_these_energies": {"favours_the_defect": "most", "chemical_potentials_from_elements_at_0_K_eV": {"Ag": -0.34}, "in_equilibrium_with": ["the phases into which the crystal would decompose, in its place", "elemental S", "solid AgInS₂ from the Materials Project", "solid AgIn₅S₈ from the Materials Project"]}, "opposite_growth": {"chemical_potentials_from_elements_at_0_K_eV": {"Ag": 0.0}, "in_equilibrium_with": ["the phases into which the crystal would decompose, in its place", "elemental Ag"], "adds_to_formation_energy_eV": 0.34}}, "ground_state": {"method": "r²SCAN", "program": "our DFT code", "energy_above_hull_meV_per_atom": 21, "magnetic_order": "none"}, "notes_on_the_results": {"notes": ["Aligned by the mean electrostatic potential, HSE06's valence-band top lies 0.47 eV below r²SCAN's, and its conduction-band bottom 0.18 eV above r²SCAN's, whose gap is 0.60 eV with the supercell's settings. Unless it is said below, a deep level stays put while those edges move, so its depth changes by that edge's shift.", "The level (0/−1) is shallow: no deeper state of its hole was found by a search that began in PBEsol, and a hydrogen-like model with a calculated band mass of 0.79 free-electron masses binds it by roughly 0.11 eV. No positive state was found to be stable in the gap (though the crossing (+1/−1) lies only 0.23 eV inside the valence band).", "At a charge of −1, its 4 nearest S (at first 2.52 to 2.56 Å away) move about 0.15 Å inwards.", "At a charge of +1 it or the atoms near it can rearrange, but the best such structure that was found misses being stable by 0.57 eV where it comes nearest: one S atom nearby moves 1.0 Å, and then has 1 S at 2.10 Å, while one other S atom moves 1.0 Å.", "These energies put the crystal 21 meV per atom above its competing phases of other formulas, which is within the functional's error, so it is taken as level with them, which narrows the chemical potentials' range or fixes them.", "With the Fermi level less than 0.36 eV below the conduction-band bottom its energy is below zero, so it would form until it had pushed the Fermi level back."]}, "run_times": {"this_property": ["Our DFT code, r²SCAN single point (10 atoms, 40 k-points): 11 s on 4 vCPUs (Intel Xeon Platinum 8259CL).", "Our DFT code, HSE06 single point (10 atoms, 100 k-points): 4.2 min on 16 vCPUs (AMD EPYC).", "Our DFT code, r²SCAN single point with band energies (10 atoms, 100 k-points, bands at 4 k-points): 17 s on 4 vCPUs (AMD EPYC).", "Our DFT code, r²SCAN DFPT Γ-point phonons, permittivity and Born charges with their ground state (10 atoms, 160 k-points, further k-points of its own for the field's response): 12 min on 4 vCPUs (Intel Xeon Platinum 8124M).", "pydefect, finite-size charge corrections, 8 runs: 2 to 4 s each on 4 vCPUs, summing to 20 s.", "Its runs, timed or not, include those on the perfect crystal, and any on an element, but not those behind its hull of competing phases."]}}